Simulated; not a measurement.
{"formula": "PuTe3", "space_group": "Cmcm", "property": "one free layer's structure and bands, and the energy to peel it off the crystal", "method": {"name": "r²SCAN+rVV10", "program": "dft", "known_error": "Layers with moments or a Hubbard U are all but untested against measurement, and in our tests of r²SCAN+rVV10 on others its exfoliation energies lay within the wide scatter of measurements for three crystals and 35% under the one measurement for a fourth, and of gapless layers only graphene has been compared, whose work function it put 0.3 eV too low."}, "notes": ["The layer's values leave out spin–orbit coupling.", "The free layer keeps the order of spins that it has within the crystal, and no other was tried.", "r²SCAN can give a metal moments that the real one lacks, so the layer's may be false, and so may the bands that it has with them.", "With f moments and little or no gap, the free layer can settle with other f orbitals filled than the crystal has, which isn't checked directly, and which probably made an exfoliation energy about 75% too large in one test.", "The shortest contact between the crystal's layers is Te–Te.", "The layer was relaxed with about 14 Å of vacuum between its images, keeping its symmetry, and wasn't tested for distortions or unstable vibrations. Its cell is converged to about 0.3% by its stress, with any steps made between relaxations in fixed cells.", "The space group and the ground state are the bulk crystal's, as are the sizes of the errors in the later notes, though their warnings about the method hold for the layer too.", "The remaining notes are on the crystal's structure and ground state.", "A partly filled 5f shell has several states in r²SCAN, and a calculation can end in one that is up to 0.1 eV per atom above the lowest, with another gap and another ranking of the magnetic orders. In our tests, r²SCAN's volumes for metals with moments on plutonium ran from 6% too small to 10% too large.", "The ground state's moments on plutonium are the spins alone, without the orbital moments that spin–orbit coupling brings. The real moments on plutonium, and their order, may be quite different, and in many such metals they vanish.", "DFT can miss strong correlation in the 5f bands of plutonium, so the real states at the Fermi level may be quite different.", "r²SCAN+rVV10 can give a metal moments that are too large, or that the real one lacks, and can choose the wrong order."], "caution": "The crystal's structure or ground state is in some doubt; see the notes after the results.", "values": {"exfoliation_energy_meV_per_Å2": 22.8, "exfoliation_energy_meV_per_atom": 54, "layer_band_gap_eV": 0.0, "layer_states_at_fermi_level_per_eV_per_atom": 0.36, "layer_work_function_eV": 5.02, "layer_magnetic_order": "ferromagnetic", "layer_net_moment_μB_per_formula_unit": 4.84, "layer_thickness_between_outermost_nuclei_Å": 9.13, "layer_strain_when_freed_percent": {"least": -0.3, "greatest": 0.3}, "layer_spacing_in_the_crystal_Å": 12.82, "shortest_contact_between_layers_Å": 4.3}, "structure": {"free_layer": {"layer_group_in_its_standard_setting": "p4/nmm", "cell": {"a": 4.362, "b": 4.362, "gamma": 90.0}, "columns": ["element", "x", "y", "height_Å", "moment_within_its_sphere_μB"], "atoms": [["Pu", 0.5, 0.5, -2.05, 4.93], ["Pu", 0.0, 0.0, 2.05, 4.93], ["Te", 0.0, 0.5, -4.564, -0.07], ["Te", 0.5, 0.0, -4.564, -0.07], ["Te", 0.0, 0.0, -1.21, -0.14], ["Te", 0.5, 0.5, 1.21, -0.14], ["Te", 0.0, 0.5, 4.564, -0.07], ["Te", 0.5, 0.0, 4.564, -0.07]], "relaxed_in": "r²SCAN+rVV10"}, "bulk_crystal": {"cell": {"a": 4.348, "b": 25.635, "c": 4.375}, "sites": [["Pu", "4c", 0, 0.17, 0.25], ["Te", "4c", 0, 0.297, 0.25], ["Te", "4c", 0, 0.5726, 0.25], ["Te", "4c", 0, 0.9278, 0.25]], "relaxed_in": "r²SCAN+rVV10", "starting_structure": "a calculated one from the Materials Project"}}, "ground_state": {"method": "r²SCAN+rVV10", "program": "dft", "energy_above_hull_meV_per_atom": 0, "magnetic_order": "ferromagnetic", "kind_of_order_is_decided_in_this_method": false}, "notes_on_the_results": {"notes": ["The remaining notes are on the crystal's structure and ground state.", "The magnetic order is undecided, since the lowest states are too close to rank with confidence.", "Spin–orbit coupling takes the ground state's density of states at the Fermi level from 0.40 to 0.65 per eV per atom. So large a change may come from a sharp peak, and is then unreliable."]}, "run_times": {"this_property": ["r²SCAN+rVV10 single point, 5 runs (8 atoms, spin-polarised): from 31 s (169 k-points, cell with vacuum) to 5.2 min (1,014 k-points) on 16 vCPUs (AMD EPYC), summing to 13 min.", "r²SCAN+rVV10 relaxation in a fixed cell, 2 runs (8 atoms, 169 k-points, spin-polarised, cell with vacuum, 4 steps): 59 to 84 s each on 16 vCPUs (AMD EPYC).", "r²SCAN+rVV10 single point with band energies (8 atoms, 169 k-points, bands at 75 k-points, spin-polarised, cell with vacuum): 47 s on 16 vCPUs (AMD EPYC).", "Together these used 4.3 vCPU-hours."]}}